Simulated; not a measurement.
{"formula": "K3Al2P3", "space_group": "P2_1/m", "property": "Bader charges", "method": {"name": "r²SCAN+rVV10, with Bader's analysis of the density", "program": "our DFT code", "known_error": "In our tests on over 100 crystals, our DFT code's and VASP's mean charges of an element differed by 0.01 e in the median, and by about 0.3 e at most, in perchlorates, where our DFT code's match a calculation with all the electrons."}, "notes": ["Sites are numbered by element in the order of the structure's list, and are given only where an element's atoms differ by 0.05 e or more.", "A Bader charge is not an oxidation state: in a salt it's usually smaller, and in an alloy it also counts how the atoms share the space.", "Our own script averages the atoms' charges, and gives any maximum of the density on a bond between two like atoms of a non-metal or metalloid to those atoms.", "The remaining notes are on the crystal's structure and ground state.", "The gap in r²SCAN+rVV10 is typically 20 to 30% too narrow, by our tests."], "structure": {"cell": {"a": 7.318, "b": 5.777, "c": 10.151, "beta": 110.19}, "sites": [["K", "2e", 0.0236, 0.25, 0.1474], ["K", "2e", 0.3633, 0.25, 0.9336], ["K", "2e", 0.9528, 0.25, 0.5833], ["Al", "4f", 0.4789, 0, 0.3435], ["P", "2e", 0.3168, 0.25, 0.467], ["P", "2e", 0.6644, 0.25, 0.2585], ["P", "2e", 0.7425, 0.25, 0.8182]], "relaxed_in": "r²SCAN+rVV10", "starting_structure": "a calculated one from the Open Quantum Materials Database"}, "values": {"mean_charges_e": {"K": 0.77, "Al": 2.14, "P": -2.2}, "charges_of_unlike_sites_e": {"P1": -2.31, "P2": -2.15, "P3": -2.15}, "mean_basin_volumes_Å3": {"K": 22.3, "Al": 6.3, "P": 40.6}}, "ground_state": {"method": "r²SCAN+rVV10", "program": "our DFT code", "energy_above_hull_meV_per_atom": 0, "magnetic_order": "none"}, "run_times": {"this_property": ["Our DFT code, r²SCAN+rVV10 single point with Bader charges (16 atoms, 96 k-points): 11 s on 16 vCPUs (Intel Xeon)."]}}